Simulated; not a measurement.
{"formula": "NbMoSe4", "space_group": "P-6m2", "property": "magnetic moments under pressure", "method": {"name": "r²SCAN+rVV10, from cells of slightly less and more volume with the shape and atoms relaxed, at 0 K", "program": "dft", "known_error": "In our tests of r²SCAN on three strongly magnetic metals, the net moment's fall with pressure was within 12% of the measured one in two of them, but three times too small in YFe₂, and in 29 crystals whose d ln m/d ln V was 1 or more, another meta-GGA found no magnetic order in half, and typically differed by a factor of two in the rest."}, "notes": ["Its molecules, chains or layers are only weakly bound to one another, so the modulus, and any slope per GPa, is rough.", "The remaining notes are on the crystal's structure and ground state.", "r²SCAN+rVV10 can give a metal moments that are too large, or that the real one lacks, and can choose the wrong order."], "caution": "The crystal's structure or ground state is in some doubt; see the notes after the results.", "values": {"log_moment_slope_with_log_volume": 0.9, "hydrostatic_bulk_modulus_GPa": 38.0}, "structure": {"cell": {"a": 3.385, "c": 13.02}, "sites": [["Nb", "1a", 0, 0, 0], ["Mo", "1d", "1/3", "2/3", 0.5], ["Se", "2g", 0, 0, 0.3748], ["Se", "2h", "1/3", "2/3", 0.1303]], "relaxed_in": "r²SCAN+rVV10", "starting_structure": "a calculated one from the Open Quantum Materials Database"}, "ground_state": {"method": "r²SCAN+rVV10", "program": "dft", "energy_above_hull_meV_per_atom": 16, "magnetic_order": "antiferromagnetic"}, "notes_on_the_results": {"notes": ["With 2% less and more volume (steps of 0.02 in ln V), and the shape and atoms relaxed, in the same magnetic order, the pressure changes by +0.85 and −0.67 GPa, which is a bulk modulus of 38.0 GPa. Each 1% of volume changes a by 0.14% and c by 0.71%.", "The integral of the spin density's size, which is 0.12 μB per atom, changes by −1.86% when squeezed and by +1.72% when stretched, so d ln m/d ln V is 0.90.", "The remaining notes are on the crystal's structure and ground state.", "In its magnetic order, a distortion shifts atoms by up to 0.01 Å, which is averaged out in the structure that is given.", "The ground state's bands, in r²SCAN+rVV10, touch or overlap only slightly, and that functional can close a real gap."]}, "run_times": {"this_property": ["r²SCAN+rVV10 relaxation in a fixed cell, 8 runs (24 atoms, 180 k-points, spin-polarised): from 2.0 min (3 steps) to 3.9 min (4 steps) on 16 vCPUs (AMD EPYC), summing to 23 min."]}}